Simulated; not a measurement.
{"series": "A free film of a compound in the phase polar orthorhombic (Pca2₁) with (111) faces, 5 layers of cations thick, at its crystal's own lattice, with 1 × (O replaced by 2 Cl) on each face of the cell", "what_changes": "the compound", "about": "These values are gathered from the members' own records, and the series may have further members that aren't given here. A pair of members is compared in the methods that have both. The methods disagree on it if two put it in opposite orders, each by more than any stated margin, and it's otherwise too close to tell if one is within that margin. Signs are counted likewise. A percentage is null where the mean size is within the margin. Agreement between methods doesn't show that they're right.", "quantities": [{"quantity": "the film's energy over the compound's usual crystal, against free HCl and H2O at 0 K, in meV per cation", "methods_and_checks": ["Single points, in VASP unless another code is named, on r²SCAN+rVV10 structures that the learned potential PET-MAD searched, at 0 K with static nuclei. One-shot HSE06 is HSE06's energy and levels on r²SCAN+rVV10's orbitals, without self-consistency. It hasn't been checked against measurements. A search with twice the effort, from another seed, found a lower form, by over 0.02 J/m², in 3 of 34 films with an ending or moved ions that keep their phase. The largest gain was 0.09 J/m², or 8% of their mean surface energy. The records give the forms so found, but a film with no such start may have missed as much."], "members": [{"member": "HfO2", "note": "A film that we count as having left this phase is 0.02 J/m² lower in r²SCAN+rVV10. Its faces have over 11 μC/cm² of uncancelled charge.", "r²SCAN+rVV10": 346.2, "r²SCAN": 311.9, "PBEsol": 293.2, "LDA": 321.1, "one-shot HSE06": 290.2}, {"member": "ZrO2", "note": "A film that we count as having left this phase is 0.10 J/m² lower in r²SCAN+rVV10. Its faces have over 11 μC/cm² of uncancelled charge.", "r²SCAN+rVV10": 285.5, "r²SCAN": 255.1, "PBEsol": 252.8, "LDA": 278.6, "one-shot HSE06": 249.6}, {"member": "Hf0.5Zr0.5O2", "note": "A film that we count as having left this phase is 0.04 J/m² lower in r²SCAN+rVV10. Its faces have over 11 μC/cm² of uncancelled charge.", "r²SCAN+rVV10": 312.1, "r²SCAN": 281.8, "PBEsol": 270.3, "LDA": 294.3, "one-shot HSE06": 272.1}], "agreement": {"margin": 3.0, "all methods": {"on_each_member's_sign": {"agree": 3, "disagree": 0}, "on_each_pair's_order": {"agree": 3, "disagree": 0}}, "r²SCAN against r²SCAN+rVV10": {"on_each_member's_sign": {"agree": 3, "disagree": 0}, "on_each_pair's_order": {"agree": 3, "disagree": 0}, "mean_difference": -31.7, "mean_absolute_difference_as_percent_of_the_mean_size": 10.1, "mean_absolute_difference_in_changes_between_members_as_percent_of_their_mean_size": 6.6}, "PBEsol against r²SCAN+rVV10": {"on_each_member's_sign": {"agree": 3, "disagree": 0}, "on_each_pair's_order": {"agree": 3, "disagree": 0}, "mean_difference": -42.5, "mean_absolute_difference_as_percent_of_the_mean_size": 13.5, "mean_absolute_difference_in_changes_between_members_as_percent_of_their_mean_size": 33.4}, "LDA against r²SCAN+rVV10": {"on_each_member's_sign": {"agree": 3, "disagree": 0}, "on_each_pair's_order": {"agree": 3, "disagree": 0}, "mean_difference": -16.6, "mean_absolute_difference_as_percent_of_the_mean_size": 5.3, "mean_absolute_difference_in_changes_between_members_as_percent_of_their_mean_size": 30.0}, "one-shot HSE06 against r²SCAN+rVV10": {"on_each_member's_sign": {"agree": 3, "disagree": 0}, "on_each_pair's_order": {"agree": 3, "disagree": 0}, "mean_difference": -44.0, "mean_absolute_difference_as_percent_of_the_mean_size": 14.0, "mean_absolute_difference_in_changes_between_members_as_percent_of_their_mean_size": 33.1}}}, {"quantity": "the film's gap, in eV", "methods_and_checks": ["Single points, in VASP unless another code is named, on r²SCAN+rVV10 structures that the learned potential PET-MAD searched, at 0 K with static nuclei. One-shot HSE06 is HSE06's energy and levels on r²SCAN+rVV10's orbitals, without self-consistency. The crystals' ionisation energies in HSE06, one-shot or self-consistent, against 9 from photoemission on oxides and GaN: 7% off on average (our mark is 10%), and 3 are too large in size; the changes between them are 71% off (mark 50%), and 24 of 27 go the right way. This missed our marks. A search with twice the effort, from another seed, found a lower form, by over 0.02 J/m², in 3 of 34 films with an ending or moved ions that keep their phase. The largest gain was 0.09 J/m², or 8% of their mean surface energy. The records give the forms so found, but a film with no such start may have missed as much. One-shot gaps are wider than self-consistent ones by 10% in TiO2, 32% in CeO2, and within 5% of them in our other compounds that had both."], "members": [{"member": "HfO2", "note": "A film that we count as having left this phase is 0.02 J/m² lower in r²SCAN+rVV10. Its faces have over 11 μC/cm² of uncancelled charge.", "r²SCAN+rVV10": 3.37, "one-shot HSE06": 4.56}, {"member": "ZrO2", "note": "A film that we count as having left this phase is 0.10 J/m² lower in r²SCAN+rVV10. Its faces have over 11 μC/cm² of uncancelled charge.", "r²SCAN+rVV10": 2.88, "one-shot HSE06": 4.04}, {"member": "Hf0.5Zr0.5O2", "note": "A film that we count as having left this phase is 0.04 J/m² lower in r²SCAN+rVV10. Its faces have over 11 μC/cm² of uncancelled charge.", "r²SCAN+rVV10": 2.58, "one-shot HSE06": 3.73}], "agreement": {"margin": 0.05, "one-shot HSE06 against r²SCAN+rVV10": {"on_each_member's_sign": {"agree": 3, "disagree": 0}, "on_each_pair's_order": {"agree": 3, "disagree": 0}, "mean_difference": 1.17, "mean_absolute_difference_as_percent_of_the_mean_size": 39.6, "mean_absolute_difference_in_changes_between_members_as_percent_of_their_mean_size": 5.1}}}, {"quantity": "the energy of the change from the bare film, against free HCl and H2O at 0 K, in eV for each (O replaced by 2 Cl)", "methods_and_checks": ["Single points, in VASP unless another code is named, on r²SCAN+rVV10 structures that the learned potential PET-MAD searched, at 0 K with static nuclei. One-shot HSE06 is HSE06's energy and levels on r²SCAN+rVV10's orbitals, without self-consistency. It hasn't been checked against measurements. A search with twice the effort, from another seed, found a lower form, by over 0.02 J/m², in 3 of 34 films with an ending or moved ions that keep their phase. The largest gain was 0.09 J/m², or 8% of their mean surface energy. The records give the forms so found, but a film with no such start may have missed as much."], "members": [{"member": "HfO2", "note": "A film that we count as having left this phase is 0.02 J/m² lower in r²SCAN+rVV10. Its faces have over 11 μC/cm² of uncancelled charge.", "r²SCAN+rVV10": -1.928, "r²SCAN": -1.708, "PBEsol": -1.654, "LDA": -1.953, "one-shot HSE06": -1.62}, {"member": "ZrO2", "note": "A film that we count as having left this phase is 0.10 J/m² lower in r²SCAN+rVV10. Its faces have over 11 μC/cm² of uncancelled charge.", "r²SCAN+rVV10": -2.03, "r²SCAN": -1.8, "PBEsol": -1.683, "LDA": -1.996, "one-shot HSE06": -1.685}, {"member": "Hf0.5Zr0.5O2", "note": "A film that we count as having left this phase is 0.04 J/m² lower in r²SCAN+rVV10. Its faces have over 11 μC/cm² of uncancelled charge.", "r²SCAN+rVV10": -1.975, "r²SCAN": -1.733, "PBEsol": -1.674, "LDA": -1.995, "one-shot HSE06": -1.61}], "agreement": {"margin": 0.03, "all methods": {"on_each_member's_sign": {"agree": 3, "disagree": 0}, "on_each_pair's_order": {"agree": 0, "disagree": 0, "too_close_to_tell": 3}}, "r²SCAN against r²SCAN+rVV10": {"on_each_member's_sign": {"agree": 3, "disagree": 0}, "on_each_pair's_order": {"agree": 2, "disagree": 0, "too_close_to_tell": 1}, "mean_difference": 0.231, "mean_absolute_difference_as_percent_of_the_mean_size": 11.7, "mean_absolute_difference_in_changes_between_members_as_percent_of_their_mean_size": 21.6}, "PBEsol against r²SCAN+rVV10": {"on_each_member's_sign": {"agree": 3, "disagree": 0}, "on_each_pair's_order": {"agree": 0, "disagree": 0, "too_close_to_tell": 3}, "mean_difference": 0.307, "mean_absolute_difference_as_percent_of_the_mean_size": 15.5, "mean_absolute_difference_in_changes_between_members_as_percent_of_their_mean_size": 71.6}, "LDA against r²SCAN+rVV10": {"on_each_member's_sign": {"agree": 3, "disagree": 0}, "on_each_pair's_order": {"agree": 2, "disagree": 0, "too_close_to_tell": 1}, "mean_difference": -0.00367, "mean_absolute_difference_as_percent_of_the_mean_size": 1.3, "mean_absolute_difference_in_changes_between_members_as_percent_of_their_mean_size": 57.8}, "one-shot HSE06 against r²SCAN+rVV10": {"on_each_member's_sign": {"agree": 3, "disagree": 0}, "on_each_pair's_order": {"agree": 2, "disagree": 0, "too_close_to_tell": 1}, "mean_difference": 0.339, "mean_absolute_difference_as_percent_of_the_mean_size": 17.2, "mean_absolute_difference_in_changes_between_members_as_percent_of_their_mean_size": 55.9}}}, {"quantity": "the vacuum's level beside the polarisation's negative face, over that beside its positive one, in eV", "methods_and_checks": ["Single points, in VASP unless another code is named, on r²SCAN+rVV10 structures that the learned potential PET-MAD searched, at 0 K with static nuclei. One-shot HSE06 is HSE06's energy and levels on r²SCAN+rVV10's orbitals, without self-consistency. It hasn't been checked against measurements. A search with twice the effort, from another seed, found a lower form, by over 0.02 J/m², in 3 of 34 films with an ending or moved ions that keep their phase. The largest gain was 0.09 J/m², or 8% of their mean surface energy. The records give the forms so found, but a film with no such start may have missed as much."], "members": [{"member": "HfO2", "note": "A film that we count as having left this phase is 0.02 J/m² lower in r²SCAN+rVV10. Its faces have over 11 μC/cm² of uncancelled charge.", "r²SCAN+rVV10": 1.16, "r²SCAN": 1.16, "PBEsol": 1.05, "LDA": 1.05}, {"member": "ZrO2", "note": "A film that we count as having left this phase is 0.10 J/m² lower in r²SCAN+rVV10. Its faces have over 11 μC/cm² of uncancelled charge.", "r²SCAN+rVV10": 1.6, "r²SCAN": 1.6, "PBEsol": 1.45, "LDA": 1.45}, {"member": "Hf0.5Zr0.5O2", "note": "A film that we count as having left this phase is 0.04 J/m² lower in r²SCAN+rVV10. Its faces have over 11 μC/cm² of uncancelled charge.", "r²SCAN+rVV10": 2.21, "r²SCAN": 2.21, "PBEsol": 2.01, "LDA": 2.0}], "agreement": {"margin": 0.05, "all methods": {"on_each_member's_sign": {"agree": 3, "disagree": 0}, "on_each_pair's_order": {"agree": 3, "disagree": 0}}, "r²SCAN against r²SCAN+rVV10": {"on_each_member's_sign": {"agree": 3, "disagree": 0}, "on_each_pair's_order": {"agree": 3, "disagree": 0}, "mean_difference": 0.0, "mean_absolute_difference_as_percent_of_the_mean_size": 0.0, "mean_absolute_difference_in_changes_between_members_as_percent_of_their_mean_size": 0.0}, "PBEsol against r²SCAN+rVV10": {"on_each_member's_sign": {"agree": 3, "disagree": 0}, "on_each_pair's_order": {"agree": 3, "disagree": 0}, "mean_difference": -0.153, "mean_absolute_difference_as_percent_of_the_mean_size": 9.3, "mean_absolute_difference_in_changes_between_members_as_percent_of_their_mean_size": 8.6}, "LDA against r²SCAN+rVV10": {"on_each_member's_sign": {"agree": 3, "disagree": 0}, "on_each_pair's_order": {"agree": 3, "disagree": 0}, "mean_difference": -0.157, "mean_absolute_difference_as_percent_of_the_mean_size": 9.5, "mean_absolute_difference_in_changes_between_members_as_percent_of_their_mean_size": 9.5}}}, {"quantity": "the polar shift in the film's middle, as a percentage of the crystal's", "methods_and_checks": ["Single points, in VASP unless another code is named, on r²SCAN+rVV10 structures that the learned potential PET-MAD searched, at 0 K with static nuclei. One-shot HSE06 is HSE06's energy and levels on r²SCAN+rVV10's orbitals, without self-consistency. It hasn't been checked against measurements. A search with twice the effort, from another seed, found a lower form, by over 0.02 J/m², in 3 of 34 films with an ending or moved ions that keep their phase. The largest gain was 0.09 J/m², or 8% of their mean surface energy. The records give the forms so found, but a film with no such start may have missed as much."], "members": [{"member": "HfO2", "note": "A film that we count as having left this phase is 0.02 J/m² lower in r²SCAN+rVV10. Its faces have over 11 μC/cm² of uncancelled charge.", "r²SCAN+rVV10": 64.0}, {"member": "ZrO2", "note": "A film that we count as having left this phase is 0.10 J/m² lower in r²SCAN+rVV10. Its faces have over 11 μC/cm² of uncancelled charge.", "r²SCAN+rVV10": 60.0}, {"member": "Hf0.5Zr0.5O2", "note": "A film that we count as having left this phase is 0.04 J/m² lower in r²SCAN+rVV10. Its faces have over 11 μC/cm² of uncancelled charge.", "r²SCAN+rVV10": 72.0}]}]}